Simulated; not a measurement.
{"material": "amorphous SiO₂/largely crystalline HfO₂ with an oxide layer of 75% Lu and 25% Zr", "family": "dipole layers between amorphous silica and largely crystalline hafnia", "design": {"dopant": "Lu", "codopant": "Zr", "share": 25}, "added_cations_1e14_per_cm2": {"Lu": 5.44, "Zr": 1.81}, "method": "Learned potentials made this structure. NEP89 quenched the two films, and PET-MAD relaxed them, and then, with every mass set to 25 u, melted the middle of the stack at 5000 K, held it at 3200 K for 4.5 ps, cooled it to 1400 K in 9 ps and then to 100 K, and relaxed it. r²SCAN at 500 eV (PAW, Γ point, dipole correction) then relaxed it for up to 12 steps, towards 0.12 eV/Å. Atoms tagged 0 stayed where the potentials put them, and those tagged 2 moved as one body. The undoped stacks' and crystalline oxides' values were calculated beforehand in the DFT code, with the same PAW files. A threshold shift is the vacuum step of a blank, which is the same stack with a layer of HfO₂, less this stack's.", "check_against_measurements": "This method missed its check: for six elements, differences between mean shifts were 0.32 V off, where 0.25 was allowed and predicting no change gives 0.44. That supports a large change's direction, and not its size. The other quantities are unchecked. No measured shift was compared for Lu. No measured shift was compared for Zr.", "limits": "There is no silicon channel, gate metal or fixed charge, and the layer was put at the interface by hand. The potentials have no explicit long-range electrostatics. PET-MAD's energies favour large dipoles more than r²SCAN's do, so it probably exaggerates differences between layers. The slab's free faces can set its gap. The melt's height is fixed by an assumed volume for each oxide, which the added thickness mostly repeats.", "note": "This is one small glass. Its step scatters from glass to glass by 0.6 to 1.2 V, depending on the layer, so only the mean of many is a prediction. A state's shares are as the DFT code divides it among the atoms, and another division would give other shares.", "zero_of_the_shifts": "The blank only adds HfO₂ to HfO₂, which should shift nothing, yet its vacuum step lies 0.26 ± 0.05 V from that of the stack with no layer, for an unknown cause. So the zero of these shifts is unsure by about that much, and those from the blank were mostly more negative than the measured ones. This layer's mean shift is negative from the blank and positive from the stack with no layer, so the calculation doesn't show which way it moves a threshold.", "threshold_shift_of_all_cells_V": {"mean": -0.255, "standard_error": 0.071, "cells": 127, "mean_from_the_stack_with_no_layer": 0.009}, "r2SCAN": {"vacuum_step_hafnia_less_silica_eV": -0.359, "slab_gap_eV": 4.046, "highest_filled_state_shares": {"Si": 0.0, "O": 0.95, "Hf": 0.04, "Lu": 0.01, "Zr": 0.0}, "lowest_empty_state_shares": {"Si": 0.14, "O": 0.65, "Hf": 0.06, "Lu": 0.13, "Zr": 0.02}, "threshold_shift_V": -1.436, "largest_force_left_eV_per_angstrom": 0.111, "dopants": {"Lu": {"effective_coordination_number": 5.1, "oxygen_bond_angstrom": 2.176, "share_of_its_oxygens_on_Si": 0.24, "share_of_its_oxygens_on_Hf": 0.8}, "Zr": {"effective_coordination_number": 4.28, "oxygen_bond_angstrom": 2.036, "share_of_its_oxygens_on_Si": 0.4, "share_of_its_oxygens_on_Hf": 0.7}}, "Si_O_Si_bridges": 44, "oxygens_on_one_Si": 8, "O_O_bonds": 0}, "structure_from_the_learned_potentials": {"cell_angstrom": [10.5, 10.5, 29.0], "elements": "Si O O Si O O Si O O O O O O O O O O O Si Si O Si O O O O Si Si O O Si O O Si Si O Si O Si Si O O O O Si Si O O O O O O O Si Si O O O Si Si Si O O Si O O O Si O O O Si O O O O Hf O O O O Hf O O O O Hf O O O O O O Hf O Hf O O Hf O O O O Hf Hf Hf Hf Hf O Hf Hf Hf Hf O Hf Hf Hf O Hf O O O O Hf O Hf O O O O O O O O O O Hf O O Hf O Hf O O Lu O Lu O Lu O O O O O Lu O O Lu O Zr Lu O O O Zr", "tags": "001001101000110110010000100110111011001001111000011011011100100101110101111211211112112222121222212212221121211121221122111221112212122211222112111111111111111111111", "positions_angstrom": [[9.808, 4.388, 5.978], [6.827, 3.411, 7.771], [10.11, 7.263, 12.021], [0.954, 9.727, 6.425], [6.502, 7.398, 5.429], [4.943, 6.761, 9.832], [3.009, 4.506, 9.164], [2.878, 5.903, 8.333], [8.587, 7.538, 9.777], [0.759, 0.532, 5.439], [5.803, 4.938, 5.981], [9.678, 7.114, 7.433], [5.294, 5.783, 12.381], [3.886, 1.497, 11.53], [9.866, 4.404, 7.592], [3.121, 8.378, 9.22], [9.055, 1.509, 11.93], [4.779, 7.23, 7.266], [6.358, 0.833, 6.413], [7.574, 1.251, 12.555], [8.28, 4.0, 5.583], [10.03, 7.358, 5.87], [0.396, 3.266, 5.485], [7.738, 0.859, 7.312], [5.003, 3.196, 15.08], [0.888, 8.255, 5.744], [6.811, 3.658, 6.175], [10.05, 7.165, 10.397], [2.375, 9.898, 11.182], [4.859, 0.7, 7.129], [0.002, 4.28, 9.074], [2.219, 7.402, 11.722], [6.125, 4.498, 10.186], [3.263, 0.778, 7.563], [5.815, 3.397, 9.044], [3.498, 4.786, 10.696], [3.914, 7.117, 8.609], [10.159, 9.804, 7.447], [5.514, 1.548, 11.328], [6.037, 6.415, 6.624], [4.265, 3.652, 8.59], [0.012, 3.644, 15.817], [5.875, 1.943, 9.8], [1.565, 3.806, 9.046], [4.999, 5.498, 10.86], [0.844, 1.93, 6.29], [7.196, 6.24, 7.783], [6.655, 10.052, 5.432], [10.175, 5.834, 5.303], [1.078, 1.553, 10.875], [10.422, 5.679, 9.885], [2.39, 1.992, 6.853], [0.623, 8.274, 9.876], [2.582, 0.912, 10.676], [7.415, 8.677, 5.826], [7.843, 0.552, 13.983], [9.712, 3.186, 9.98], [3.085, 0.958, 9.154], [9.21, 0.554, 7.959], [8.287, 7.394, 8.201], [9.961, 1.707, 10.573], [6.299, 2.237, 5.568], [8.869, 8.301, 5.182], [2.115, 8.465, 10.486], [10.222, 1.77, 7.489], [3.12, 1.288, 15.84], [6.46, 2.474, 12.371], [3.941, 2.697, 16.137], [7.6, 8.695, 7.468], [9.286, 0.599, 9.579], [2.43, 9.941, 7.093], [1.039, 7.257, 12.869], [6.208, 0.233, 20.161], [4.492, 5.763, 17.977], [6.132, 2.744, 19.8], [6.229, 9.02, 23.807], [7.956, 1.704, 19.621], [6.027, 8.887, 16.305], [2.731, 9.022, 23.809], [0.976, 2.996, 18.139], [7.928, 8.264, 14.326], [8.068, 7.367, 16.158], [9.726, 6.33, 15.869], [4.476, 6.617, 21.804], [0.962, 8.424, 18.223], [0.732, 0.609, 14.915], [4.474, 2.619, 23.381], [9.727, 6.581, 23.766], [0.978, 9.341, 21.996], [2.727, 3.767, 23.818], [7.913, 8.21, 18.068], [6.225, 1.326, 23.752], [2.798, 2.7, 19.864], [2.728, 10.456, 22.275], [0.97, 1.371, 21.796], [6.23, 10.457, 22.279], [4.473, 1.366, 21.795], [2.711, 8.001, 19.94], [9.729, 10.461, 22.282], [9.729, 9.024, 23.813], [7.966, 2.998, 18.023], [4.478, 9.339, 21.99], [7.978, 1.37, 21.799], [4.479, 7.873, 23.385], [0.937, 1.648, 19.704], [6.229, 9.524, 18.478], [0.975, 2.619, 23.386], [4.483, 1.598, 19.682], [6.222, 3.768, 23.808], [4.547, 7.292, 16.485], [7.959, 6.834, 19.682], [0.946, 6.9, 19.639], [7.98, 7.873, 23.386], [7.92, 5.708, 17.968], [6.226, 5.207, 22.285], [2.726, 5.208, 22.291], [4.491, 6.854, 19.778], [9.753, 5.512, 20.069], [0.978, 7.875, 23.391], [9.726, 1.328, 23.756], [6.204, 5.488, 20.112], [2.623, 0.193, 20.102], [9.424, 9.103, 16.33], [9.728, 5.211, 22.292], [7.981, 6.619, 21.804], [1.129, 2.033, 16.32], [9.83, 0.211, 20.057], [6.253, 8.033, 19.925], [7.978, 4.093, 21.998], [7.982, 9.342, 21.993], [2.737, 5.524, 20.146], [2.728, 6.58, 23.762], [9.663, 8.008, 19.845], [2.724, 1.326, 23.746], [0.977, 4.094, 22.004], [6.231, 6.577, 23.756], [9.677, 9.465, 18.37], [0.975, 0.496, 17.871], [4.473, 4.09, 21.993], [7.976, 2.621, 23.386], [9.725, 3.77, 23.818], [2.712, 9.446, 18.478], [2.558, 3.648, 16.146], [0.974, 6.622, 21.808], [6.281, 4.255, 18.283], [1.155, 5.934, 13.745], [5.006, 5.147, 14.301], [4.471, 2.898, 17.687], [9.654, 4.238, 18.287], [6.187, 6.315, 15.646], [6.44, 0.216, 11.798], [1.044, 8.626, 13.807], [2.963, 8.812, 16.349], [4.486, 0.221, 18.213], [9.632, 9.68, 14.418], [9.708, 2.738, 19.913], [7.924, 0.23, 18.219], [2.748, 4.277, 18.43], [4.458, 8.266, 18.281], [2.547, 9.887, 14.79], [6.265, 9.564, 14.307], [1.113, 5.681, 17.871], [4.2, 9.683, 13.87], [3.431, 6.159, 15.306], [0.956, 5.412, 15.678]]}, "structure_after_r2SCAN": {"cell_angstrom": [10.5, 10.5, 29.0], "elements": "Si O O Si O O Si O O O O O O O O O O O Si Si O Si O O O O Si Si O O Si O O Si Si O Si O Si Si O O O O Si Si O O O O O O O Si Si O O O Si Si Si O O Si O O O Si O O O Si O O O O Hf O O O O Hf O O O O Hf O O O O O O Hf O Hf O O Hf O O O O Hf Hf Hf Hf Hf O Hf Hf Hf Hf O Hf Hf Hf O Hf O O O O Hf O Hf O O O O O O O O O O Hf O O Hf O Hf O O Lu O Lu O Lu O O O O O Lu O O Lu O Zr Lu O O O Zr", "tags": "001001101000110110010000100110111011001001111000011011011100100101110101111211211112112222121222212212221121211121221122111221112212122211222112111111111111111111111", "positions_angstrom": [[9.808, 4.388, 5.978], [6.827, 3.411, 7.771], [10.074, 7.239, 11.987], [0.954, 9.727, 6.425], [6.502, 7.398, 5.429], [4.954, 6.771, 9.814], [3.011, 4.507, 9.166], [2.878, 5.903, 8.333], [8.567, 7.537, 9.772], [0.759, 0.532, 5.439], [5.803, 4.938, 5.981], [9.678, 7.114, 7.433], [5.333, 5.827, 12.345], [3.856, 1.49, 11.511], [9.866, 4.404, 7.592], [3.108, 8.373, 9.208], [9.003, 1.503, 11.908], [4.779, 7.23, 7.266], [6.358, 0.833, 6.413], [7.528, 1.197, 12.529], [8.28, 4.0, 5.583], [10.03, 7.358, 5.87], [0.396, 3.266, 5.485], [7.738, 0.859, 7.312], [4.84, 3.049, 14.886], [0.888, 8.255, 5.744], [6.811, 3.658, 6.175], [10.034, 7.158, 10.373], [2.335, 9.878, 11.164], [4.859, 0.7, 7.129], [0.005, 4.274, 9.074], [2.187, 7.34, 11.657], [6.14, 4.506, 10.169], [3.263, 0.778, 7.563], [5.813, 3.398, 9.044], [3.519, 4.794, 10.689], [3.914, 7.117, 8.609], [10.159, 9.804, 7.447], [5.483, 1.525, 11.305], [6.037, 6.415, 6.624], [4.265, 3.652, 8.59], [-0.154, 3.506, 15.683], [5.855, 1.944, 9.784], [1.57, 3.802, 9.044], [5.021, 5.511, 10.841], [0.844, 1.93, 6.29], [7.196, 6.24, 7.783], [6.655, 10.052, 5.432], [10.175, 5.834, 5.303], [1.051, 1.538, 10.879], [10.423, 5.681, 9.857], [2.39, 1.992, 6.853], [0.597, 8.275, 9.844], [2.552, 0.895, 10.67], [7.415, 8.677, 5.826], [7.777, 0.437, 13.92], [9.709, 3.182, 9.971], [3.066, 0.944, 9.149], [9.21, 0.554, 7.959], [8.287, 7.394, 8.201], [9.937, 1.706, 10.578], [6.299, 2.237, 5.568], [8.869, 8.301, 5.182], [2.088, 8.445, 10.465], [10.222, 1.77, 7.489], [2.977, 1.175, 15.706], [6.416, 2.43, 12.369], [3.78, 2.596, 15.968], [7.6, 8.695, 7.468], [9.28, 0.594, 9.573], [2.43, 9.941, 7.093], [1.015, 7.138, 12.812], [6.063, 0.116, 20.021], [4.334, 5.65, 17.836], [5.975, 2.629, 19.645], [6.078, 8.894, 23.666], [7.803, 1.582, 19.482], [5.892, 8.766, 16.179], [2.579, 8.896, 23.668], [0.845, 2.861, 17.99], [7.802, 8.12, 14.209], [7.944, 7.218, 16.06], [9.597, 6.207, 15.664], [4.324, 6.491, 21.664], [0.819, 8.289, 18.1], [0.605, 0.468, 14.773], [4.322, 2.493, 23.24], [9.576, 6.455, 23.625], [0.826, 9.216, 21.855], [2.576, 3.642, 23.677], [7.769, 8.091, 17.949], [6.073, 1.2, 23.611], [2.659, 2.581, 19.721], [2.576, 10.331, 22.134], [0.818, 1.245, 21.655], [6.078, 10.331, 22.138], [4.322, 1.24, 21.654], [2.568, 7.88, 19.81], [9.577, 10.335, 22.141], [9.578, 8.898, 23.672], [7.813, 2.87, 17.874], [4.327, 9.214, 21.849], [7.826, 1.244, 21.658], [4.328, 7.747, 23.244], [0.793, 1.52, 19.568], [6.086, 9.407, 18.36], [0.823, 2.493, 23.245], [4.336, 1.475, 19.556], [6.071, 3.642, 23.667], [4.412, 7.194, 16.375], [7.818, 6.709, 19.55], [0.802, 6.773, 19.506], [7.829, 7.747, 23.245], [7.803, 5.6, 17.796], [6.074, 5.082, 22.144], [2.575, 5.082, 22.15], [4.346, 6.735, 19.647], [9.607, 5.388, 19.921], [0.827, 7.749, 23.25], [9.574, 1.202, 23.615], [6.069, 5.366, 19.959], [2.468, 0.071, 19.963], [9.303, 8.952, 16.212], [9.576, 5.085, 22.151], [7.829, 6.493, 21.662], [0.971, 1.899, 16.177], [9.69, 0.086, 19.918], [6.111, 7.913, 19.797], [7.827, 3.967, 21.858], [7.83, 9.216, 21.852], [2.579, 5.403, 20.0], [2.576, 6.454, 23.621], [9.516, 7.886, 19.722], [2.572, 1.2, 23.606], [0.825, 3.968, 21.863], [6.079, 6.451, 23.615], [9.538, 9.334, 18.256], [0.83, 0.363, 17.727], [4.321, 3.964, 21.852], [7.824, 2.496, 23.244], [9.573, 3.644, 23.677], [2.563, 9.321, 18.356], [2.4, 3.541, 15.966], [0.822, 6.496, 21.667], [6.134, 4.141, 18.129], [1.1, 5.762, 13.594], [4.931, 5.046, 14.211], [4.325, 2.812, 17.503], [9.514, 4.098, 18.149], [6.078, 6.188, 15.574], [6.414, 0.188, 11.707], [1.01, 8.473, 13.768], [2.842, 8.704, 16.232], [4.341, 0.109, 18.077], [9.549, 9.486, 14.299], [9.559, 2.611, 19.766], [7.783, 0.107, 18.085], [2.605, 4.157, 18.288], [4.32, 8.156, 18.166], [2.467, 9.799, 14.684], [6.17, 9.436, 14.198], [0.964, 5.55, 17.704], [4.106, 9.541, 13.739], [3.342, 6.073, 15.154], [0.807, 5.259, 15.548]]}, "run_times": ["melt and quench of 2 cells with the learned potential PET-MAD, 64 runs (165 atoms): 2,137 to 4,841 s each on 4 vCPUs (AMD EPYC, Intel Xeon).", "r²SCAN relaxation, 127 runs (165 atoms): 140 to 736 s each on 16 vCPUs (AMD EPYC, Intel Xeon).", "HSE06 single point, 4 runs (165 atoms): 404 to 910 s each on 16 vCPUs (AMD EPYC, Intel Xeon)."]}